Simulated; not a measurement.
{"formula": "CaCoF4", "space_group": "I4/mcm", "property": "refractive index and optical absorption", "method": {"name": "r²SCAN+U by independent particles, moved to HSE06's gap, without excitons, local fields, phonons or spin–orbit coupling", "program": "dft", "known_error": "We have no test on magnets, and in our tests on 54 other crystals with direct gaps over 1.2 eV, it missed the refractive index measured below the gap by 3% on average."}, "notes": ["In a magnet one shift for all transitions is crude, and those within an ion's own shell, which colour many such crystals, are missing.", "The onsets share the error of HSE06's gap. In our tests on 44 magnetic insulators of 3d metals, HSE06 missed the measured gap, mostly an edge of absorption, by 0.7 eV on average, and was usually too wide.", "The remaining notes are on the crystal's structure and ground state.", "In our tests on five chlorides and bromides, the gap in r²SCAN with a U was up to 1.5 eV too narrow. We have tested no fluoride, whose gap may be several eV too narrow.", "r²SCAN+U can choose the wrong magnetic order, or give one to a crystal that really has none."], "caution": "Some of these results are doubtful; see the notes after them.", "values": {"refractive_index_at_long_wavelengths": 1.52, "electronic_permittivity": 2.31, "refractive_index_at_589_nm": 1.53, "birefringence_at_long_wavelengths": 0.003, "birefringence_at_589_nm": 0.003, "abbe_number": 77, "onset_of_direct_absorption_at_1_per_μm_eV": 6.05, "onset_above_band_gap_eV": 0.73, "onset_of_direct_absorption_at_10_per_μm_eV": 6.9, "direct_absorption_at_589_nm_per_μm": 0, "efficiency_of_an_ideal_solar_cell_0.5_μm_thick_by_direct_absorption_percent": 0.0}, "structure": {"cell": {"a": 5.312, "c": 10.499}, "sites": [["Ca", "4a", 0, 0, 0.25], ["Co", "4d", 0, 0.5, 0], ["F", "16l", 0.2037, 0.7037, 0.1232]], "relaxed_in": "r²SCAN+U (U = 2.3 eV on Co)", "starting_structure": "a calculated one from the Alexandria database"}, "ground_state": {"method": "r²SCAN+U", "program": "dft", "energy_above_hull_meV_per_atom": 46, "magnetic_order": "antiferromagnetic"}, "notes_on_the_results": {"notes": ["Every transition is moved up by 1.07 eV, which makes the least direct gap 5.34 eV, as in HSE06. That is also its band gap, to within 0.02 eV.", "The transition across r²SCAN+U's least direct gap, at Γ, is forbidden or nearly so: its Kane energy 2|p|²/m is under 0.01 eV. The first transition at that point whose mean Kane energy is 1 eV or more lies 2.20 eV higher.", "Direct absorption that is under 1 per μm, but can still matter in a thick piece, begins at the least direct gap of 5.34 eV.", "Some polarisation reaches 1 per μm at 6.05 eV, but from 6.31 to 6.81 eV none does, and only at 7.34 eV do they all. By axis, it is first reached at 6.05 eV across c and 7.34 eV along c. In between, the strongest absorption falls back to 0.02 per μm, at 6.47 eV.", "Up to 12 eV, the mean ε₂, smoothed by 0.1 eV, has peaks of 0.18 at 6.2 eV, 0.28 at 6.9 eV, 0.88 at 7.8 eV and 1.4 at 9.7 eV.", "A weaker band lies below the main absorption, and the onset at 1 per μm may be either's.", "The remaining notes are on the crystal's structure and ground state.", "Another structure of this formula, one from Alexandria in space group I4_1/a, lies 21 meV per atom below the crystal."]}, "run_times": {"this_property": ["HSE06 single point with band energies (12 atoms, 32 k-points, bands at 1 k-point, spin-polarised): 17 s on 16 vCPUs (AMD EPYC).", "r²SCAN+U single point with independent-particle optics (12 atoms, 245 k-points, 109 bands, k·p interpolation between the k-points, spin-polarised): 88 s on 4 vCPUs (AMD EPYC).", "r²SCAN+U single point with independent-particle optics (12 atoms, 245 k-points, 1 k-point for the optics, 41 empty bands, spin-polarised): 47 s on 4 vCPUs (AMD EPYC).", "Together these used 14 vCPU-minutes."]}}